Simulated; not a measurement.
{"formula": "Al0.25Y0.75B2", "space_group": "P6/mmm", "property": "random alloy", "of": {"alloy": "Al1-xYxB2", "x": 0.75}, "method": {"name": "r²SCAN on a special quasirandom cell of 60 atoms, at 0 K and without the entropy of mixing", "program": "The DFT code, and icet 4.0 for the arrangement", "known_error": "We have no test on such alloys, and in our tests on eight alloys of two metals, the mixing energy missed the measured or fitted one by 17 meV per atom on average, and by 48 in Cu–Au."}, "notes": ["Neither end member was found to have moments, and the cell was calculated without spin.", "The distances are means over each shared site's 12 nearest atoms."], "values": {"mixing_energy_meV_per_atom": 32.3, "interaction_parameter_eV_per_shared_site": 0.517, "formation_energy_eV_per_atom": -0.451, "density_g_per_cm3": 4.55, "volume_Å3_per_atom": 11.56, "volume_above_vegards_law_percent": 3.8, "mean_nearest_neighbour_distances_Å": {"Al–B": 2.75, "Y–B": 2.69}}, "structure": {"cell": {"a": 3.196, "c": 3.922}, "sites": [[{"Al": 0.25, "Y": 0.75}, "1a", 0, 0, 0], ["B", "2d", "1/3", "2/3", 0.5]], "relaxed_in": "r²SCAN", "starting_structure": "one between the relaxed AlB2 and YB2, both begun in the structure of AlB2, which is a calculated one from the Materials Project"}, "ground_state": {"method": "r²SCAN", "program": "dft", "energy_above_hull_meV_per_atom": 203}, "notes_on_the_results": {"notes": ["Among measured and predicted phases the hull is of YB4 (P4/mbm), Y2B5 (P2_1/c) and YAl2 (Fd-3m), and lies 171 meV per atom below the end members in this structure, from which the mixing energy is taken.", "The mixing energy takes the end members on the cell's own k-points, and would be 32.6 meV per atom with them on their usual meshes. In our tests on small cells of metals, the k-points left errors of up to 4 meV per atom in the mixing energy.", "The structure is the supercell's average, in AlB2's symmetry, and the atoms lie up to 0.74 Å from its sites. A learned potential took the relaxation's first steps, and DFT finished it.", "The formation energy is relative to fcc Al, hcp Y (ferromagnetic in r²SCAN, unlike the real metal; the moments lower that metal by about 40 meV per Y atom) and α-rhombohedral B."]}, "run_times": {"this_property": ["r²SCAN single point, 3 runs (3 atoms): from 3 s (1,584 k-points, spin-polarised, light settings) to 5 s (448 k-points, spin-polarised) on 4 vCPUs (Intel Xeon), summing to 12 s.", "r²SCAN relaxation, 2 runs (3 atoms): 5 s (1,764 k-points, 5 steps) and 16 s (9,680 k-points, 7 steps) on 4 vCPUs.", "r²SCAN single point with band energies (3 atoms, 2,028 k-points, bands at 580 k-points): 11 s on 4 vCPUs (AMD EPYC 7R43).", "The learned potential PET-MAD, first guess at the structure, which DFT may not use (3 atoms): 14 s on 4 vCPUs (Intel Xeon).", "r²SCAN single point, 7 runs (3 atoms): from 5 s (1,089 k-points, light settings) to 32 s (3,000 k-points) on 4 vCPUs (AMD EPYC), summing to 83 s.", "r²SCAN single point (60 atoms, 150 k-points): 94 s on 16 vCPUs (AMD EPYC).", "r²SCAN relaxation, 4 runs (3 atoms): from 5 s (448 k-points, 2 steps) to 16 s (6,800 k-points, 5 steps) on 4 vCPUs (AMD EPYC), summing to 36 s.", "r²SCAN relaxation (60 atoms, 4×4×4 k-mesh, 5 steps): 78 s on 16 vCPUs (AMD EPYC).", "r²SCAN single point with band energies (3 atoms, 1,440 k-points, bands at 414 k-points): 7 s on 4 vCPUs (AMD EPYC).", "The learned potential PET-MAD, relaxations of the shaken end members, with the choice of their supercell (60 atoms): 27 s on 4 vCPUs (Intel Xeon).", "icet and the learned potential PET-MAD, search for a special quasirandom structure, and its relaxation to start DFT from (60 atoms): 30 s on 4 vCPUs (Intel Xeon).", "r²SCAN relaxation, unconverged (60 atoms, 4×4×4 k-mesh, 6 steps): 95 s on 16 vCPUs (AMD EPYC).", "Together these used 87 vCPU-minutes.", "Its runs, timed or not, include those on its pure end members."]}}